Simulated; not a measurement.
{"formula": "AuTe2F", "space_group": "Cm", "property": "optical response and colour of a metal", "method": {"name": "r²SCAN+rVV10", "program": "dft", "known_error": "In our tests on 21 metals, its reflectance near 633 nm missed the measured one by 4 percentage points in the median, but by 19 to 28 in copper, TiN and AuAl₂, and in an earlier test by 38 in VN."}, "notes": ["The spectrum is that of independent particles, without local fields or spin–orbit coupling. The free electrons' damping isn't calculated, but taken as 0.1 eV. The transitions between bands are smeared by 0.1 eV, and their lifetimes, which would smooth peaks and dips, are left out.", "A reflectance is a flat surface's at normal incidence, and the colour is that of its mirror reflection in daylight. They and ε are means over polarisations. The film is free-standing and has that mean ε, and the sunlight is AM1.5G. The sphere is far smaller than the wavelength, and a value for a range is a mean over photon energy.", "r²SCAN+rVV10 puts the filled d bands of Au too high, so any transitions from them begin too low, in a true metal by some tenths of an eV. Local fields would change ε most for light polarised perpendicular to its layers."], "caution": "The crystal's structure or ground state is in some doubt; see the notes after the results.", "structure": {"cell": {"a": 10.976, "b": 3.994, "c": 4.589, "beta": 103.56}, "sites": [["Au", "2a", 0, 0, 0], ["Te", "2a", 0.3876, 0, 0.6532], ["Te", "2a", 0.6019, 0, 0.3617], ["F", "2a", 0.2529, 0, 0.9083]], "relaxed_in": "r²SCAN+rVV10", "starting_structure": "a calculated one from the Open Quantum Materials Database"}, "values": {"unscreened_plasma_energy_of_free_electrons_eV": null, "polarisation_of_plasmon_and_onset": "none, as they are those of the mean ε", "lowest_plasmon_eV": null, "interband_onset_eV": 0.69, "reflectance_percent": {"450 nm": 47, "550 nm": 46, "633 nm": 43, "650 nm": 43}, "permittivity_at_633_nm": {"ε1": 9.9, "ε2": 14}, "interband_ε2": {"0.5 eV": 0.04, "0.75 eV": 1.7, "1 eV": 10, "1.25 eV": 17, "1.5 eV": 14, "2 eV": 14, "3 eV": 7.5, "5 eV": 9.0}, "colour_CIELAB": {"L*": 73, "a*": -2, "b*": -1, "C*": 2}, "sunlight_absorbed_by_an_opaque_piece_percent": 57, "daylight_through_a_10_nm_film_percent": 30, "width_of_hyperbolic_range_eV": 0.0, "absorption_of_a_small_sphere_in_water_um2_per_um3": {"400 to 700 nm": 14, "700 to 1350 nm": 2.8}, "mean_interband_ε2_from_800_to_2500_nm": 9.0}, "ground_state": {"method": "r²SCAN+rVV10", "program": "dft", "energy_above_hull_meV_per_atom": 85, "magnetic_order": "none"}, "notes_on_the_results": {"notes": ["In this method it is a semimetal, whose few free carriers depend on how the Fermi level is smeared. Their plasma energy comes out about 1.0 eV (1.2 along b, 1.0 at 29° from a and 0.6 at 15° from c), which is too rough to count as a value, and the plasmon gets none either.", "Up to 8 eV, the mean ε₂ of the transitions between bands has local peaks of 17 at 1.3 eV, 9.7 at 3.5 eV and 11 at 5.2 eV. It first reaches 1 at 0.69 eV.", "At 633 nm, by axis, ε is 4.7 + 23i along b, 11 + 12i at 49° from a and 14 + 5.8i at 35° from c. Depending on the polarisation, the reflectance runs from 36 to 53%, a contrast of 17 points.", "The absorption of a small sphere of it in water has no strong, clear peak between 0.5 and 5 eV, but rises to 44 μm² per μm³ by 5 eV. The sphere's plasmon needs ε₁ near −3.5 and a small ε₂.", "From 2.19 eV to 3.41 eV, ε₁ is negative for one polarisation and positive for another, and that is the widest of several such stretches. But to count as hyperbolic it has to be larger in size than ε₂ in both, and no such range is 0.05 eV wide. Within that stretch it comes nearest at 2.92 eV, where ε is −5.4 + 7.9i along b and 6.5 + 8.5i at 32° from c.", "The remaining notes are on the crystal's structure and ground state.", "The ground state's bands, in r²SCAN+rVV10, touch or overlap only slightly, and that functional can close a real gap."]}, "run_times": {"this_property": ["r²SCAN+rVV10 single point with independent-particle optics (4 atoms, 750 k-points, 58 bands, k·p interpolation between the k-points): 66 s on 4 vCPUs (AMD EPYC)."]}}